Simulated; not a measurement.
{"formula": "Sc4SiTeSe2", "space_group": "P2/m", "property": "Bader charges", "method": {"name": "r²SCAN, with Bader's analysis of the density", "program": "our DFT code", "known_error": "In our tests on over 100 crystals, our DFT code's and VASP's mean charges of an element differed by 0.01 e in the median, and by about 0.3 e at most, in perchlorates, where our DFT code's match a calculation with all the electrons."}, "notes": ["Sites are numbered by element in the order of the structure's list, and are given only where an element's atoms differ by 0.05 e or more.", "A Bader charge is not an oxidation state: in a salt it's usually smaller, and in an alloy it also counts how the atoms share the space.", "Our own script averages the atoms' charges, and gives any maximum of the density on a bond between two like atoms of a non-metal or metalloid to those atoms.", "Electrons between the atoms, as in an electride, count as an atom's unless the density has a maximum there.", "The values leave out spin–orbit coupling."], "values": {"mean_charges_e": {"Sc": 1.59, "Si": -2.02, "Te": -1.36, "Se": -1.49}, "charges_of_unlike_sites_e": {"Se1": -1.56, "Se2": -1.42}, "mean_basin_volumes_Å3": {"Sc": 11.7, "Si": 31.1, "Te": 35.1, "Se": 30.6}}, "structure": {"cell": {"a": 6.813, "b": 3.919, "c": 6.915, "beta": 109.22}, "sites": [["Sc", "2m", 0.2558, 0, 0.7799], ["Sc", "2n", 0.2412, 0.5, 0.2275], ["Si", "1a", 0, 0, 0], ["Te", "1f", 0, 0.5, 0.5], ["Se", "1e", 0.5, 0.5, 0], ["Se", "1g", 0.5, 0, 0.5]], "relaxed_in": "r²SCAN", "starting_structure": "a calculated one from the Alexandria database"}, "ground_state": {"method": "r²SCAN", "program": "our DFT code", "energy_above_hull_meV_per_atom": 39, "magnetic_order": "none"}, "run_times": {"this_property": ["Our DFT code, r²SCAN single point with Bader charges (8 atoms, 490 k-points): 9 s on 16 vCPUs (AMD EPYC)."]}}